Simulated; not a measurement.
{"formula": "Ag3BiTe3", "space_group": "R-3", "property": "electric field gradients and quadrupole couplings", "method": {"name": "r²SCAN+rVV10", "program": "dft", "known_error": "In our tests on 74 crystals, 83 quadrupole couplings of various elements lay typically 10% from the measured ones, and within 25% four times in five, though small ones can be far off."}, "notes": ["The gradients are for atoms at rest. Vzz is the tensor's principal value of largest size. A coupling is the size of eQVzz/h, for the isotope's tabulated quadrupole moment Q (Stone, IAEA, INDC(NDS)-0833, 2021, and for Bi arXiv:2503.19488). The gradients are calculated with harder PAW data than usual, which can change the gradients at elements other than Bi by about a tenth.", "Spin–orbit coupling is left out, which can move the gradients at and beside Bi and Te. In our tests it moved some heavy elements' by next to nothing, and Bi's in Bi₂Se₃ by over half.", "The remaining notes are on the crystal's structure and ground state.", "The ground state's two gaps alone don't show whether spin–orbit coupling has inverted the bands.", "r²SCAN+rVV10 puts Cu's and Ag's filled d levels too high, so such a compound's gap is typically 0.6 to 1.1 eV too narrow, and can close.", "With spin–orbit coupling a gap in r²SCAN+rVV10 is usually too narrow, unless the bands are inverted, so it needn't be nearer the real one than the gap without."], "caution": "Some of these results are doubtful; see the notes after them.", "values": {"sites": {"Ag": {"Vzz_1e21_V_per_m2": -5.4, "asymmetry": 0.87}, "Bi": {"Vzz_1e21_V_per_m2": 4.24, "asymmetry": 0.0, "Vzz_axis": "along c", "isotope": "209Bi", "quadrupole_coupling_size_MHz": 43.3, "highest_NQR_line_MHz": 7.22}, "Te": {"Vzz_1e21_V_per_m2": -14.5, "asymmetry": 0.23}}}, "structure": {"cell": {"a": 7.717, "c": 22.679}, "sites": [["Ag", "18f", 0.0085, 0.3693, 0.3658], ["Bi", "6c", 0, 0, 0.1681], ["Te", "18f", 0.0005, 0.685, 0.4256]], "relaxed_in": "r²SCAN+rVV10", "starting_structure": "a calculated one from the Alexandria database"}, "ground_state": {"method": "r²SCAN+rVV10", "program": "dft", "energy_above_hull_meV_per_atom": 35, "magnetic_order": "none"}, "notes_on_the_results": {"notes": ["By Löwdin's projections, Bi's p orbital along the axis of Vzz holds 0.85 electrons, and the two across it 0.85 each on average. These counts move charge from anions to cations, so they compare only between sites with like neighbours, and to about 0.03 electron. In our tests an imbalance of under 0.2 electron followed the gradient poorly.", "Where the asymmetry is near 1, Vzz's sign and axis say little."]}, "run_times": {"this_property": ["r²SCAN+rVV10 single point with electric field gradients (14 atoms, 100 k-points, 800 eV cutoff): 24 s on 16 vCPUs (AMD EPYC).", "r²SCAN+rVV10 single point (14 atoms, 100 k-points): 23 s on 16 vCPUs (Intel Xeon).", "Together these used 13 vCPU-minutes."]}}